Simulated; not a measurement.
{"formula": "K4Re2OCl10", "space_group": "I4/mmm", "property": "refractive index and optical absorption", "method": {"name": "r²SCAN+rVV10 by independent particles, moved to HSE06's gap, without excitons, local fields, phonons or spin–orbit coupling", "program": "dft", "known_error": "We have no test on magnets, and in our tests on 54 other crystals with direct gaps over 1.2 eV, it missed the refractive index measured below the gap by 3% on average."}, "notes": ["In a magnet one shift for all transitions is crude, and those within an ion's own shell, which colour many such crystals, are missing. If p, d or f levels of Re form a band edge, spin–orbit coupling mixes them, which can brighten a weak or forbidden transition, though not one that parity forbids.", "Spin–orbit coupling, which is left out, may change the gap and this spectrum.", "The onsets share the error of HSE06's gap. In our one test on a magnet of a 4d or 5d metal HSE06's gap was about 2 eV wider than the measured one, and in 44 magnetic insulators of 3d metals it missed by 0.7 eV on average.", "The remaining notes are on the crystal's structure and ground state.", "Without a U, the gap in r²SCAN+rVV10 of a compound with moments on an open d shell can be several times too narrow.", "With spin–orbit coupling a gap in r²SCAN+rVV10 is usually too narrow, so it needn't be nearer the real one than the gap without.", "The magnetic orders were compared without spin–orbit coupling, which is strong on Re, and can change which is lowest.", "r²SCAN+rVV10 can choose the wrong magnetic order, or give one to a crystal that really has none."], "caution": "Some of these results are doubtful; see the notes after them.", "values": {"refractive_index_at_long_wavelengths": 1.91, "electronic_permittivity": 3.65, "refractive_index_at_589_nm": 2.01, "refractive_index_at_589_nm_by_polarisation": {"across c": 1.88, "along c": 2.27}, "birefringence_at_long_wavelengths": 0.241, "birefringence_at_589_nm": 0.392, "abbe_number": null, "onset_of_direct_absorption_at_1_per_μm_eV": 3.2, "onset_above_band_gap_eV": 0.57, "onset_of_direct_absorption_at_10_per_μm_eV": 3.24, "direct_absorption_at_589_nm_per_μm": 0, "efficiency_of_an_ideal_solar_cell_0.5_μm_thick_by_direct_absorption_percent": 2.6}, "structure": {"cell": {"a": 6.945, "c": 17.648}, "sites": [["K", "4c", 0, 0.5, 0], ["K", "4d", 0, 0.5, 0.25], ["Re", "4e", 0, 0, 0.1063], ["O", "2a", 0, 0, 0], ["Cl", "4e", 0, 0, 0.2422], ["Cl", "16m", 0.2424, 0.2424, 0.112]], "relaxed_in": "r²SCAN+rVV10", "starting_structure": "a calculated one from the Materials Project"}, "ground_state": {"method": "r²SCAN+rVV10", "program": "dft", "energy_above_hull_meV_per_atom": 16, "magnetic_order": "antiferromagnetic"}, "notes_on_the_results": {"notes": ["Every transition is moved up by 1.12 eV, which makes the least direct gap 2.67 eV, as in HSE06. The band gap in HSE06 is 2.63 eV, and without phonons nothing is absorbed between the two.", "The transition across r²SCAN+rVV10's least direct gap is forbidden or nearly so: its Kane energy 2|p|²/m is under 0.01 eV. The first transition at that point whose mean Kane energy is 1 eV or more lies 0.74 eV higher.", "Direct absorption that is under 1 per μm, but can still matter in a thick piece, begins at the least direct gap of 2.67 eV.", "The polarisations' onsets lie close together: their spread, from where one reaches 1 per μm to where all do, is 0.07 eV.", "Up to 10 eV, the mean ε₂, smoothed, has 5 peaks, of which the lowest in energy and the most prominent are 7.1 at 3.4 eV, 3.1 at 5.2 eV, 3.3 at 7.1 eV and 3.0 at 8.6 eV.", "The mean index rises by 0.1172 from 656 to 486 nm, for an Abbe number of 8.7, which doesn't count, since the crystal absorbs at or near those wavelengths.", "Sunlight (AM1.5G) offers 4.7 mA/cm² above the band gap of 2.63 eV, of which a film 500 nm thick on a mirror, with no reflection at its front, absorbs 1.2. With only the radiative loss of a perfect absorber with that gap, a film's efficiency would be 2.6%.", "The order of its spins splits polarisations that the given structure makes alike, so the spread of the onsets is unsure, and the birefringence may owe something to that order.", "The remaining notes are on the crystal's structure and ground state.", "The ground state's band edges weren't searched for again with spin–orbit coupling, so its gap with that may be too wide."]}, "run_times": {"this_property": ["HSE06 single point with band energies (34 atoms, 8 k-points, bands at 4 k-points, spin-polarised): 55 s on 32 vCPUs (AMD EPYC).", "r²SCAN+rVV10 single point with independent-particle optics, 2 runs (34 atoms, 60 k-points, spin-polarised): 2.2 min (1 k-point for the optics, 79 empty bands) and 36 min (174 empty bands) on 16 vCPUs (AMD EPYC).", "Together these used 11 vCPU-hours."]}}